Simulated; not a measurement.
{"formula": "AlGeO3", "space_group": "P-31m", "property": "point defect", "of": {"defect": "C on O's site"}, "method": {"name": "HSE06 supercell at one k-point, with the atoms held where r²SCAN left them after a search in PBEsol, and corrected for its size", "program": "VASP 6.6.1, with our DFT code for the band gap and the permittivities, and pydefect 0.10.1 for the correction", "known_error": "Only two deep acceptors' levels were checked, which were 0.06 and 0.13 eV deeper than measured."}, "notes": ["Charges from +4 to −2 were calculated, in a supercell of 80 atoms whose images lie 9.6 Å apart. There, at one mean-value k-point, away from Γ, VASP relaxed 25 defect structures with PBEsol, and then, with r²SCAN, the best at each charge that the defect held. A relaxation stops, often at its first step in the second functional, once it is predicted to gain under 4 meV more in the first or 8 meV in the second, and that gain is counted. One that runs out of steps may have up to 50 meV left. The size correction (after Kumagai and Oba) uses a static permittivity of 6.8 to 9.9 by axis.", "Each charge's spin was chosen at a k-point that splits degenerate levels, and in PBEsol unless another came close there, so a higher one may be the true one. Only the nearest neighbours are listed, so longer bonds may be left out.", "The remaining notes are on the crystal's structure and ground state.", "The gap in r²SCAN is typically 20 to 30% too narrow, by our tests."], "caution": "Some of these results are doubtful; see the notes after them.", "structure": {"cell": {"a": 4.822, "c": 5.785}, "sites": [["Al", "2c", "1/3", "2/3", 0], ["Ge", "2e", 0, 0, 0.2916], ["O", "6k", 0.3446, 0, 0.1798]], "relaxed_in": "r²SCAN", "starting_structure": "a calculated one from the Open Quantum Materials Database"}, "values": {"host_band_gap_eV": 5.04, "stable_charges": [4, 2, 1, 0, -1, -2], "transition_levels": [{"charges": "+4/+2", "above_valence_band_eV": 0.22, "below_conduction_band_eV": 4.81}, {"charges": "+2/+1", "above_valence_band_eV": 1.46, "below_conduction_band_eV": 3.58}, {"charges": "+1/0", "above_valence_band_eV": 1.66, "below_conduction_band_eV": 3.37}, {"charges": "0/-1", "above_valence_band_eV": 3.15, "below_conduction_band_eV": 1.89}, {"charges": "-1/-2", "above_valence_band_eV": 4.07, "below_conduction_band_eV": 0.97}]}, "ground_state": {"method": "r²SCAN", "program": "our DFT code", "energy_above_hull_meV_per_atom": 19, "magnetic_order": "none"}, "notes_on_the_results": {"notes": ["VASP then ran HSE06 on seven of the defect's structures and on the perfect cell, with the atoms held. Those are the states that were stable in r²SCAN or might become so, and the hybrid hasn't tested any other charge. The valence-band top is the perfect cell's highest level, moved by r²SCAN's step from its k-point to the true top, and the gap of 5.0 eV is HSE06's by our DFT code.", "As the Fermi level rises through the gap, the defect's charge goes from +4 to +2, then +1, then 0, then −1, then −2. (+4/+2) lies 0.22 eV above the valence-band top and 4.81 eV below the conduction-band bottom. It takes more than one electron at once (negative U), and there the charge +3 lies 0.50 eV higher. (+2/+1) lies 1.46 eV above the valence-band top and 3.58 eV below the conduction-band bottom. (+1/0) lies 1.66 eV above the valence-band top and 3.37 eV below the conduction-band bottom. (0/−1) lies 3.15 eV above the valence-band top and 1.89 eV below the conduction-band bottom. (−1/−2) lies 4.07 eV above the valence-band top and 0.97 eV below the conduction-band bottom.", "Counting from the valence-band top, the study from r²SCAN's energies, in the same gap, has (+4/+2) at 0.03 eV; (+2/+1) at 1.20 eV; (+1/0) at 1.46 eV; (0/−1) at 3.15 eV; (−1/−2) at 4.08 eV.", "At a charge of −2, it has 2 Ge at 1.84 to 1.90 Å and 2 Al at 2.00 Å, where O had 1 Ge at 1.78 Å and 2 Al at 1.89 Å, and lies 0.3 Å off the site, and one Ge atom has moved 1.1 Å towards the defect's site. At a charge of −1, with one unpaired electron and 72% of the atoms' spin on one C, it has 1 Ge at 1.81 Å and 2 Al at 1.93 Å, where O had 1 Ge at 1.78 Å and 2 Al at 1.89 Å. At a charge of 0, with two unpaired electrons and 74% of the atoms' spin on one C, it has 1 Ge at 1.87 Å and 2 Al at 2.06 Å, where O had 1 Ge at 1.78 Å and 2 Al at 1.89 Å. At a charge of +1, with one unpaired electron and 68% of the atoms' spin on one C, it has 1 O at 1.53 Å, 1 Ge at 1.90 Å and 1 Al at 1.96 Å, where O had 1 Ge at 1.78 Å and 2 Al at 1.89 Å (of which 1 Al is now 2.10 Å away), and lies 0.6 Å off the site. At a charge of +2, it has 2 O at 1.49 Å and 1 Ge at 1.95 Å, where O had 1 Ge at 1.78 Å and 2 Al at 1.89 Å (of which 2 Al are now 2.10 Å away), and lies 1.0 Å off the site.", "At a charge of +4, HSE06 leaves a force of 0.9 eV/Å, net of any in the perfect cell, on an atom, so that state might gain up to some tenths of an eV by relaxing.", "At a charge of +4 at least one starting structure didn't settle, or rearranged the whole cell, and is left out. That near the valence-band top, and at so high a charge, (+4/+2) may not lie in the gap at all, given the error of the correction for the cell's size.", "The charge +1 is stable by only 0.10 eV, which is within this method's error, so it may not be stable at all. HSE06 often makes so wide a gap too narrow, by a few tenths of an eV or, in the widest, by over 2 eV, so levels may lie further from one edge or both than is given, and one just inside the true gap may be missed."]}, "run_times": {"this_property": ["Our DFT code, r²SCAN single point (10 atoms, 81 k-points): 8 s on 4 vCPUs (AMD EPYC 7R43).", "Our DFT code, HSE06 single point with band energies (10 atoms, 4×4×4 k-mesh, bands at 1 k-point): 8 s on 16 vCPUs (AMD EPYC).", "Our DFT code, r²SCAN single point with band energies (10 atoms, 180 k-points, bands at 4 k-points): 6 s on 4 vCPUs (Intel Xeon 6975P-C).", "Our DFT code, r²SCAN DFPT Γ-point phonons, permittivity and Born charges with their ground state (10 atoms, 81 k-points, further k-points of its own for the field's response): 22 s on 4 vCPUs (AMD EPYC 9R45).", "pydefect, finite-size charge corrections, 30 runs: 2 to 3 s each on 4 vCPUs (AMD EPYC), summing to 83 s.", "Its runs, timed or not, include those on the perfect crystal, and the semilocal search for the defect's structures."]}}